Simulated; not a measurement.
{"formula": "CaIrSn", "space_group": "Pnma", "property": "plasma frequency and Fermi velocity", "method": {"name": "r²SCAN", "program": "The DFT code and BoltzTraP2 26.3.1", "known_error": "In our tests on 28 metals, its plasma frequencies missed the measured ones by 13% in the median and were mostly too high, most of all in the magnets Fe and FeSn, at 1.7 and 2.6 times the measured."}, "notes": ["BoltzTraP2 interpolated the bands from 2430 irreducible k-points. The sums over the Fermi surface are at 300 K, without spin–orbit coupling. The plasma frequency is Drude's, unscreened. All electrons are taken to have one mean free path λ, which isn't calculated. Correlations that make electrons heavier are left out."], "values": {"plasma_frequency_eV": 3.95, "rms_fermi_velocity_1e5_m_per_s": 4.97, "resistivity_times_mean_free_path_1e-16_ohm_m2": 16.4, "lowest_plasma_frequency_eV": 3.23, "highest_plasma_frequency_eV": 4.82, "resistivity_times_mean_free_path_along_best_axis_1e-16_ohm_m2": 11.1, "resistivity_times_mean_free_path_along_worst_axis_1e-16_ohm_m2": 24.3}, "structure": {"cell": {"a": 7.299, "b": 4.503, "c": 7.937}, "sites": [["Ca", "4c", 0.0198, 0.25, 0.1807], ["Ir", "4c", 0.288, 0.25, 0.8905], ["Sn", "4c", 0.1607, 0.25, 0.5735]], "relaxed_in": "r²SCAN", "starting_structure": "a calculated one from the Open Quantum Materials Database"}, "ground_state": {"method": "r²SCAN", "program": "dft", "energy_above_hull_meV_per_atom": 1, "magnetic_order": "none"}, "notes_on_the_results": {"notes": ["The plasma frequency is 4.82 eV along b, 3.64 along a and 3.23 along c, with a root mean square of 3.95. On their own k-mesh, these sums have 0.53 states per eV and atom at the Fermi level.", "The resistivity times λ is 11.1 × 10⁻¹⁶ Ω m² along b, 19.1 along a and 24.3 along c, with a harmonic mean of 16.4."]}, "run_times": {"this_property": ["r²SCAN single point with band energies, 10 runs (12 atoms, 168 k-points): from 13 s (bands at 63 k-points) to 49 s (bands at 924 k-points) on 16 vCPUs, summing to 4.3 min.", "BoltzTraP2, band interpolation and Boltzmann transport, 5 runs (12 atoms, 8 bands): from 4 s (63 irreducible k-points) to 37 s (2,430 irreducible k-points) on 4 vCPUs (AMD EPYC), summing to 59 s.", "Together these used 73 vCPU-minutes."]}}